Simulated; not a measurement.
{"material": "amorphous SiO₂/largely crystalline HfO₂ with an oxide layer of 50% Tb and 50% Zr", "family": "dipole layers between amorphous silica and largely crystalline hafnia", "design": {"dopant": "Zr", "codopant": "Tb", "share": 50}, "added_cations_1e14_per_cm2": {"Tb": 3.63, "Zr": 3.63}, "method": "Learned potentials made this structure. NEP89 quenched the two films, and PET-MAD relaxed them, and then, with every mass set to 25 u, melted the middle of the stack at 5000 K, held it at 3200 K for 4.5 ps, cooled it to 1400 K in 9 ps and then to 100 K, and relaxed it. r²SCAN in our DFT code at 500 eV (PAW, Γ point, dipole correction) then relaxed it for up to 12 steps, towards 0.12 eV/Å. Atoms tagged 0 stayed where the potentials put them, and those tagged 2 moved as one body. The undoped stacks' and crystalline oxides' values were calculated beforehand in our DFT code, with the same PAW files. A threshold shift is the vacuum step of a blank, which is the same stack with a layer of HfO₂, less this stack's. The learned potential is poor for open 4f shells, so it melted Y in place of Tb, and only the DFT relaxation tells the two apart. There Tb is trivalent, with its 4f electrons held in the core, so their levels are left out of the gap.", "check_against_measurements": "This method missed its check: for six elements, differences between mean shifts were 0.32 V off, where 0.25 was allowed and predicting no change gives 0.44. That supports a large change's direction, and not its size. The other quantities are unchecked. No measured shift was compared for Tb. No measured shift was compared for Zr.", "limits": "There is no silicon channel, gate metal or fixed charge, and the layer was put at the interface by hand. The potentials have no explicit long-range electrostatics. PET-MAD's energies favour large dipoles more than r²SCAN's do, so it probably exaggerates differences between layers. The slab's free faces can set its gap. The melt's height is fixed by an assumed volume for each oxide, which the added thickness mostly repeats.", "note": "This is one small glass. Its step scatters from glass to glass by 0.6 to 1.2 V, depending on the layer, so only the mean of many is a prediction. A state's shares are as our DFT code divides it among the atoms, and another division would give other shares.", "caution": "Some of these results are doubtful; see the notes after them.", "zero_of_the_shifts": "The blank only adds HfO₂ to HfO₂, which should shift nothing, yet its vacuum step lies 0.26 ± 0.05 V from that of the stack with no layer, for an unknown cause. So the zero of these shifts is unsure by about that much, and those from the blank were mostly more negative than the measured ones.", "threshold_shift_of_all_cells_V": {"mean": -0.348, "standard_error": 0.06, "cells": 125, "mean_from_the_stack_with_no_layer": -0.085}, "r2SCAN": {"vacuum_step_hafnia_less_silica_eV": -0.93, "slab_gap_eV": 4.417, "highest_filled_state_shares": {"Si": 0.0, "O": 0.95, "Hf": 0.05, "Zr": 0.0, "Tb": 0.0}, "lowest_empty_state_shares": {"Si": 0.0, "O": 0.39, "Hf": 0.61, "Zr": 0.0, "Tb": 0.0}, "threshold_shift_V": -0.675, "largest_force_left_eV_per_angstrom": 0.096, "dopants": {"Tb": {"effective_coordination_number": 5.47, "oxygen_bond_angstrom": 2.303, "share_of_its_oxygens_on_Si": 0.25, "share_of_its_oxygens_on_Hf": 0.55}, "Zr": {"effective_coordination_number": 4.93, "oxygen_bond_angstrom": 2.072, "share_of_its_oxygens_on_Si": 0.15, "share_of_its_oxygens_on_Hf": 0.6}}, "Si_O_Si_bridges": 45, "oxygens_on_one_Si": 6, "O_O_bonds": 0}, "structure_from_the_learned_potentials": {"cell_angstrom": [10.5, 10.5, 29.0], "elements": "Si Si O O Si O O Si O Si Si Si O O O O Si Si O O O O Si O O O O O Si O Si O O O O O Si O Si O Si O O O O O O O O O Si O Si Si Si Si O Si O O O O O Si Si O O O O O O Si O Hf O Hf O O O O O O O O O Hf O Hf Hf O O O O O O Hf Hf O Hf Hf O O O O O O Hf Hf O Hf Hf Hf O O Hf O Hf O O Hf O Hf O O Hf Hf O Hf O O O O O O Hf O O O O Hf O Hf O O O O O O O O Zr O Tb O O O O O Tb Tb Zr O Zr Zr O Tb", "tags": "0110000100011010001011010101101001010110101110000001011100011110110101012221211111212112122112121111211222211121222122222222121122211122112211111111111111111111111111", "positions_angstrom": [[4.136, 7.156, 6.242], [7.897, 10.217, 12.533], [8.985, 4.96, 10.75], [8.192, 3.64, 8.561], [0.783, 10.255, 5.894], [3.46, 0.611, 8.926], [5.888, 6.121, 8.461], [5.366, 4.487, 12.393], [10.328, 5.417, 7.839], [1.398, 2.364, 6.388], [1.23, 7.497, 5.813], [3.766, 8.568, 11.592], [8.755, 9.631, 11.232], [1.045, 3.868, 5.964], [3.026, 2.466, 10.465], [9.166, 0.664, 8.759], [3.33, 0.616, 7.319], [4.938, 7.411, 8.858], [4.695, 4.799, 13.789], [4.761, 0.127, 6.78], [7.019, 2.147, 18.24], [1.46, 6.076, 14.364], [5.347, 4.935, 7.439], [3.255, 10.123, 11.262], [4.253, 4.158, 8.348], [4.563, 8.539, 12.981], [7.31, 9.97, 6.995], [1.385, 6.511, 9.749], [9.187, 8.133, 10.825], [4.71, 5.647, 6.123], [8.795, 3.531, 10.055], [0.608, 2.029, 7.769], [0.932, 1.259, 5.259], [0.021, 7.725, 11.644], [3.703, 7.352, 7.801], [4.537, 4.566, 10.991], [5.804, 9.42, 7.064], [5.541, 2.34, 10.012], [0.423, 5.117, 13.514], [8.168, 1.87, 6.614], [0.027, 1.471, 9.171], [9.794, 10.191, 6.491], [8.745, 0.725, 13.464], [6.602, 0.483, 11.813], [1.093, 5.289, 12.009], [0.265, 6.257, 5.37], [1.03, 7.616, 7.443], [5.348, 8.243, 5.996], [2.071, 10.156, 6.913], [5.714, 8.797, 8.567], [7.937, 3.423, 6.987], [10.21, 2.777, 10.044], [8.584, 0.428, 7.238], [2.697, 0.838, 10.29], [4.279, 3.392, 9.865], [1.258, 6.736, 11.338], [6.418, 3.913, 6.81], [10.377, 4.962, 6.277], [2.784, 7.264, 5.386], [4.41, 7.682, 10.382], [8.003, 7.2, 11.407], [9.33, 5.688, 13.284], [7.871, 2.653, 11.041], [0.256, 6.779, 8.608], [6.445, 2.0, 11.328], [7.371, 9.025, 13.514], [2.973, 2.084, 6.69], [9.558, 7.702, 9.27], [0.846, 8.879, 5.043], [0.299, 3.645, 14.088], [8.918, 4.305, 6.032], [8.298, 5.732, 12.01], [3.45, 0.335, 23.893], [10.07, 7.333, 22.429], [5.936, 2.084, 22.129], [3.32, 5.776, 19.752], [5.933, 5.583, 22.136], [2.167, 10.059, 17.868], [9.74, 5.336, 18.507], [7.305, 3.944, 20.019], [3.23, 9.561, 15.44], [5.623, 1.182, 15.792], [0.684, 9.082, 22.137], [5.718, 4.328, 16.332], [0.682, 5.584, 22.142], [5.636, 8.134, 14.687], [7.169, 5.45, 18.022], [2.157, 2.084, 23.521], [5.804, 3.861, 18.47], [8.698, 3.832, 23.898], [8.659, 2.089, 21.934], [8.779, 0.283, 16.494], [9.704, 0.39, 20.12], [3.412, 2.09, 21.937], [4.663, 3.803, 20.261], [10.069, 3.833, 22.426], [3.384, 2.159, 19.809], [2.215, 7.176, 18.757], [0.328, 6.852, 17.712], [8.479, 2.247, 19.756], [5.934, 9.082, 22.134], [6.868, 6.633, 14.849], [10.038, 8.876, 18.082], [3.41, 9.081, 21.94], [3.448, 3.833, 23.896], [8.656, 5.582, 21.941], [2.156, 5.582, 23.526], [5.586, 9.077, 19.778], [4.12, 7.186, 15.737], [8.907, 8.98, 19.797], [2.155, 9.082, 23.524], [8.265, 5.762, 19.813], [8.698, 0.336, 23.888], [8.697, 7.333, 23.899], [7.405, 9.082, 23.522], [7.318, 7.642, 19.796], [10.073, 0.334, 22.421], [6.257, 3.832, 23.947], [3.407, 5.582, 21.939], [7.406, 2.084, 23.518], [3.447, 7.332, 23.894], [4.822, 0.334, 22.423], [6.259, 0.335, 23.947], [1.007, 3.832, 23.953], [3.182, 8.456, 17.295], [7.404, 5.582, 23.524], [7.877, 3.52, 15.216], [0.631, 3.728, 18.669], [1.01, 0.334, 23.947], [1.007, 7.335, 23.957], [6.256, 7.334, 23.95], [1.515, 7.703, 16.333], [6.729, 9.071, 16.071], [4.648, 0.37, 20.307], [4.819, 3.833, 22.422], [8.659, 9.079, 21.939], [4.915, 9.316, 17.965], [1.643, 1.851, 18.803], [0.685, 2.085, 22.134], [4.819, 7.331, 22.423], [3.63, 2.946, 15.309], [7.7, 5.365, 16.077], [4.218, 5.27, 18.109], [9.878, 3.663, 20.336], [9.86, 7.242, 20.27], [9.715, 2.306, 18.125], [1.102, 0.626, 10.054], [2.443, 7.652, 12.045], [0.309, 9.016, 14.274], [0.896, 1.249, 16.123], [0.299, 0.447, 17.833], [4.65, 7.324, 20.291], [3.3, 5.078, 15.936], [6.827, 5.148, 12.281], [4.309, 2.325, 18.084], [9.27, 6.748, 16.289], [2.17, 4.074, 19.909], [5.749, 2.83, 12.606], [9.605, 2.056, 14.936], [8.856, 8.742, 15.251], [5.615, 2.981, 14.912], [1.392, 4.973, 17.243], [1.966, 8.174, 14.414], [6.864, 0.301, 17.159], [7.276, 10.123, 19.136], [3.171, 1.13, 16.4]]}, "structure_after_r2SCAN": {"cell_angstrom": [10.5, 10.5, 29.0], "elements": "Si Si O O Si O O Si O Si Si Si O O O O Si Si O O O O Si O O O O O Si O Si O O O O O Si O Si O Si O O O O O O O O O Si O Si Si Si Si O Si O O O O O Si Si O O O O O O Si O Hf O Hf O O O O O O O O O Hf O Hf Hf O O O O O O Hf Hf O Hf Hf O O O O O O Hf Hf O Hf Hf Hf O O Hf O Hf O O Hf O Hf O O Hf Hf O Hf O O O O O O Hf O O O O Hf O Hf O O O O O O O O Zr O Tb O O O O O Tb Tb Zr O Zr Zr O Tb", "tags": "0110000100011010001011010101101001010110101110000001011100011110110101012221211111212112122112121111211222211121222122222222121122211122112211111111111111111111111111", "positions_angstrom": [[4.136, 7.156, 6.242], [7.768, 10.224, 12.441], [8.926, 4.979, 10.714], [8.192, 3.64, 8.561], [0.783, 10.255, 5.894], [3.46, 0.611, 8.926], [5.888, 6.121, 8.461], [5.261, 4.533, 12.3], [10.328, 5.417, 7.839], [1.398, 2.364, 6.388], [1.23, 7.497, 5.813], [3.692, 8.58, 11.543], [8.68, 9.645, 11.174], [1.045, 3.868, 5.964], [2.979, 2.467, 10.438], [9.166, 0.664, 8.759], [3.33, 0.616, 7.319], [4.938, 7.411, 8.858], [4.529, 4.856, 13.653], [4.761, 0.127, 6.78], [6.69, 2.262, 18.046], [1.274, 6.167, 14.283], [5.347, 4.935, 7.439], [3.175, 10.124, 11.232], [4.253, 4.158, 8.348], [4.488, 8.613, 12.912], [7.31, 9.97, 6.995], [1.379, 6.513, 9.739], [9.129, 8.154, 10.765], [4.71, 5.647, 6.123], [8.769, 3.532, 10.059], [0.608, 2.029, 7.769], [0.932, 1.259, 5.259], [-0.055, 7.718, 11.602], [3.703, 7.352, 7.801], [4.432, 4.602, 10.911], [5.804, 9.42, 7.064], [5.499, 2.373, 9.952], [0.257, 5.176, 13.461], [8.168, 1.87, 6.614], [0.008, 1.486, 9.169], [9.794, 10.191, 6.491], [8.556, 0.795, 13.339], [6.486, 0.483, 11.69], [0.98, 5.288, 11.974], [0.265, 6.257, 5.37], [1.03, 7.616, 7.443], [5.348, 8.243, 5.996], [2.071, 10.156, 6.913], [5.714, 8.797, 8.567], [7.937, 3.423, 6.987], [10.187, 2.782, 10.057], [8.584, 0.428, 7.238], [2.657, 0.843, 10.266], [4.222, 3.395, 9.831], [1.19, 6.732, 11.32], [6.418, 3.913, 6.81], [10.377, 4.962, 6.277], [2.784, 7.264, 5.386], [4.366, 7.682, 10.362], [7.912, 7.23, 11.286], [9.182, 5.749, 13.214], [7.818, 2.66, 11.024], [0.256, 6.779, 8.608], [6.378, 2.021, 11.276], [7.249, 9.052, 13.44], [2.973, 2.084, 6.69], [9.552, 7.717, 9.225], [0.846, 8.879, 5.043], [0.13, 3.722, 14.063], [8.918, 4.305, 6.032], [8.184, 5.776, 11.925], [3.062, 0.467, 23.68], [9.682, 7.464, 22.217], [5.548, 2.215, 21.917], [2.971, 5.882, 19.557], [5.546, 5.714, 21.924], [1.814, 10.146, 17.744], [9.37, 5.426, 18.288], [6.951, 4.058, 19.825], [2.876, 9.673, 15.304], [5.301, 1.221, 15.615], [0.297, 9.213, 21.924], [5.428, 4.408, 16.189], [0.295, 5.716, 21.93], [5.453, 8.164, 14.625], [6.802, 5.598, 17.859], [1.769, 2.216, 23.309], [5.462, 3.971, 18.291], [8.311, 3.964, 23.685], [8.272, 2.22, 21.721], [8.467, 0.424, 16.386], [9.366, 0.509, 19.891], [3.024, 2.222, 21.725], [4.302, 3.937, 20.064], [9.682, 3.965, 22.214], [3.037, 2.291, 19.617], [1.859, 7.295, 18.605], [-0.001, 6.944, 17.558], [8.132, 2.373, 19.546], [5.547, 9.214, 21.921], [6.585, 6.614, 14.694], [9.659, 8.978, 17.853], [3.023, 9.213, 21.728], [3.06, 3.964, 23.683], [8.269, 5.714, 21.728], [1.768, 5.714, 23.313], [5.228, 9.209, 19.586], [3.845, 7.33, 15.613], [8.544, 9.096, 19.586], [1.768, 9.213, 23.312], [7.899, 5.88, 19.609], [8.311, 0.467, 23.675], [8.309, 7.465, 23.687], [7.017, 9.213, 23.309], [6.963, 7.771, 19.593], [9.685, 0.465, 22.208], [5.87, 3.963, 23.734], [3.019, 5.714, 21.727], [7.019, 2.216, 23.305], [3.059, 7.464, 23.682], [4.435, 0.465, 22.21], [5.872, 0.467, 23.734], [0.619, 3.963, 23.74], [2.838, 8.566, 17.164], [7.017, 5.713, 23.312], [7.58, 3.587, 15.082], [0.29, 3.844, 18.482], [0.622, 0.466, 23.735], [0.619, 7.467, 23.744], [5.869, 7.465, 23.737], [1.178, 7.837, 16.186], [6.518, 9.109, 16.004], [4.28, 0.502, 20.103], [4.431, 3.964, 22.209], [8.271, 9.211, 21.726], [4.577, 9.484, 17.768], [1.327, 1.984, 18.58], [0.297, 2.216, 21.921], [4.432, 7.462, 22.211], [3.349, 3.045, 15.143], [7.44, 5.424, 15.957], [3.876, 5.38, 17.919], [9.518, 3.791, 20.132], [9.498, 7.354, 20.043], [9.379, 2.442, 17.92], [1.071, 0.616, 10.027], [2.367, 7.668, 12.003], [0.063, 9.146, 14.082], [0.582, 1.308, 15.976], [-0.042, 0.556, 17.691], [4.283, 7.458, 20.066], [3.014, 5.184, 15.762], [6.716, 5.184, 12.161], [3.992, 2.438, 17.908], [8.987, 6.827, 16.108], [1.813, 4.192, 19.73], [5.644, 2.87, 12.518], [9.326, 2.152, 14.827], [8.689, 8.888, 15.224], [5.335, 3.048, 14.787], [1.08, 5.096, 17.09], [1.702, 8.297, 14.282], [6.526, 0.399, 17.001], [6.918, 10.262, 18.988], [2.842, 1.236, 16.256]]}, "notes_on_the_results": {"known_limit": "Where our DFT code holds a lanthanide's 4f shell in the core, it uses pslibrary's PAW files with an added f projector. That projector was set by agreement with VASP, so a repeat in VASP isn't wholly independent. "}, "run_times": ["melt and quench of 2 cells with the learned potential PET-MAD, 64 runs (166 atoms): 2,493 to 5,575 s each on 4 vCPUs (AMD EPYC, Intel Xeon).", "r²SCAN relaxation in our DFT code, 127 runs (166 atoms): 112 to 939 s each on 16 vCPUs (AMD EPYC, Intel Xeon).", "HSE06 single point in our DFT code, 4 runs (166 atoms): 434 to 899 s each on 16 vCPUs (AMD EPYC, Intel Xeon)."]}